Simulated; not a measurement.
{"formula": "SrMg5Zn2", "space_group": "Immm", "property": "optical response and colour of a metal", "method": {"name": "r²SCAN", "program": "dft", "known_error": "In our tests on 21 metals, its reflectance near 633 nm missed the measured one by 4 percentage points in the median, but by 19 to 28 in copper, TiN and AuAl₂, and in an earlier test by 38 in VN."}, "notes": ["The spectrum is that of independent particles, without local fields or spin–orbit coupling. The free electrons' damping isn't calculated, but taken as 0.1 eV. The transitions between bands are smeared by 0.1 eV, and their lifetimes, which would smooth peaks and dips, are left out.", "A reflectance is a flat surface's at normal incidence, and the colour is that of its mirror reflection in daylight. They and ε are means over polarisations. The film is free-standing and has that mean ε, and the sunlight is AM1.5G. The sphere is far smaller than the wavelength, and a value for a range is a mean over photon energy.", "The lowest plasmon is taken as the first energy at which ε₁ rises through zero with an ε₂ under 2, or under 5 if that zero is sharp. The strongest peak of energy loss can lie far higher. Over 8 eV ε₁ often grazes zero, so the plasmon can be many eV wide, and another zero could have counted. Its energy hasn't been tested against measurement."], "values": {"unscreened_plasma_energy_of_free_electrons_eV": 5.84, "least_unscreened_plasma_energy_over_polarisations_eV": 5.28, "polarisation_of_plasmon_and_onset": "along a", "lowest_plasmon_eV": 10.73, "interband_onset_eV": null, "reflectance_percent": {"450 nm": 72, "550 nm": 71, "633 nm": 74, "650 nm": 74}, "permittivity_at_633_nm": {"ε1": -16, "ε2": 16}, "interband_ε2": {"0.5 eV": 60, "0.75 eV": 41, "1 eV": 28, "1.25 eV": 26, "1.5 eV": 28, "2 eV": 15, "3 eV": 7.1, "5 eV": 1.5}, "plasmonic_quality_−ε1/ε2_at_633_nm": 0.98, "colour_CIELAB": {"L*": 88, "a*": 1, "b*": -1, "C*": 1}, "sunlight_absorbed_by_an_opaque_piece_percent": 25, "daylight_through_a_10_nm_film_percent": 24, "width_of_hyperbolic_range_eV": 0.0, "absorption_of_a_small_sphere_in_water_um2_per_um3": {"400 to 700 nm": 14, "700 to 1350 nm": 3.8}, "mean_interband_ε2_from_800_to_2500_nm": 35}, "structure": {"cell": {"a": 4.287, "b": 8.303, "c": 10.691}, "sites": [["Sr", "2a", 0, 0, 0], ["Mg", "2d", 0.5, 0, 0.5], ["Mg", "8l", 0, 0.1858, 0.3427], ["Zn", "4j", 0.5, 0, 0.2418]], "relaxed_in": "r²SCAN", "starting_structure": "a calculated one from the Alexandria database"}, "ground_state": {"method": "r²SCAN", "program": "dft", "energy_above_hull_meV_per_atom": 0, "magnetic_order": "none"}, "notes_on_the_results": {"notes": ["The free electrons' plasma energy is 5.84 eV (6.5 along a, 5.6 along b and 5.3 along c). The plasmon is given for light polarised along a, where the crystal conducts best. With the transitions between bands, the lowest plasmon lies at 10.73 eV, where that polarisation's ε₁ rises through zero and ε₂, with the free electrons' part, is 0.23.", "For light polarised along a, the ε₂ of the transitions between bands is already over 1 at 0.3 eV, the lowest energy that is looked at, so no onset is given. A clear window, in which it stays under 1 just above the plasmon, is looked for only where the plasmon lies under 5 eV.", "At 633 nm, depending on the polarisation, it reflects 79% along a, 70% along b and 72% along c, a contrast of 8 points by the unrounded values.", "The absorption of a small sphere of it in water has no strong, clear peak between 0.5 and 5 eV, but rises to 331 μm² per μm³ by 5 eV. The sphere's plasmon needs ε₁ near −3.5 and a small ε₂."]}, "run_times": {"this_property": ["r²SCAN single point with independent-particle optics (8 atoms, 320 k-points, 59 empty bands): 14 min on 4 vCPUs (AMD EPYC)."]}}